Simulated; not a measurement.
{"formula": "Na2Cd(SO4)2", "space_group": "C2/c", "property": "electric field gradients and quadrupole couplings", "method": {"name": "r²SCAN", "program": "dft", "known_error": "In our tests on 74 crystals, 83 quadrupole couplings of various elements lay typically 10% from the measured ones, and within 25% four times in five, though small ones can be far off."}, "notes": ["The gradients are for atoms at rest. Vzz is the tensor's principal value of largest size. A coupling is the size of eQVzz/h, for the isotope's tabulated quadrupole moment Q (Stone, IAEA, INDC(NDS)-0833, 2021). A site's number counts its element's sites in the structure's order.", "The remaining notes are on the crystal's structure and ground state.", "The gap in r²SCAN is typically 20 to 30% too narrow, by our tests."], "caution": "Some of these results are doubtful; see the notes after them.", "values": {"sites": {"Na": {"Vzz_1e21_V_per_m2": 0.59, "asymmetry": 0.57, "Vzz_axis": "at 53° to its shortest bond (to O)", "isotope": "23Na", "quadrupole_coupling_size_MHz": 1.49, "highest_NQR_line_MHz": 0.783}, "Cd": {"Vzz_1e21_V_per_m2": 8.33, "asymmetry": 0.37}, "S": {"Vzz_1e21_V_per_m2": 0.45, "asymmetry": 0.96, "isotope": "33S", "quadrupole_coupling_size_MHz": 0.75, "highest_NQR_line_MHz": 0.429}, "O1": {"Vzz_1e21_V_per_m2": 13.4, "asymmetry": 0.05, "isotope": "17O", "quadrupole_coupling_size_MHz": 8.29, "highest_NQR_line_MHz": 2.49}, "O2": {"Vzz_1e21_V_per_m2": 13.6, "asymmetry": 0.08, "isotope": "17O", "quadrupole_coupling_size_MHz": 8.44, "highest_NQR_line_MHz": 2.53}, "O3": {"Vzz_1e21_V_per_m2": 14.0, "asymmetry": 0.17, "isotope": "17O", "quadrupole_coupling_size_MHz": 8.66, "highest_NQR_line_MHz": 2.58}, "O4": {"Vzz_1e21_V_per_m2": 13.4, "asymmetry": 0.29, "isotope": "17O", "quadrupole_coupling_size_MHz": 8.28, "highest_NQR_line_MHz": 2.44}}}, "structure": {"cell": {"a": 10.005, "b": 8.211, "c": 8.606, "beta": 113.86}, "sites": [["Na", "8f", 0.1379, 0.0551, 0.436], ["Cd", "4e", 0, 0.5657, 0.25], ["S", "8f", 0.1895, 0.2866, 0.1883], ["O", "8f", 0.1157, 0.1283, 0.1336], ["O", "8f", 0.1363, 0.4106, 0.0524], ["O", "8f", 0.1497, 0.2288, 0.7527], ["O", "8f", 0.1587, 0.3461, 0.3348]], "relaxed_in": "r²SCAN", "starting_structure": "a measured one from the Crystallography Open Database"}, "ground_state": {"method": "r²SCAN", "program": "dft", "energy_above_hull_meV_per_atom": 0, "magnetic_order": "none"}, "notes_on_the_results": {"notes": ["Where the asymmetry is near 1, Vzz's sign and axis say little."]}, "run_times": {"this_property": ["r²SCAN single point with electric field gradients (26 atoms, 147 k-points): 12 s on 16 vCPUs (AMD EPYC)."]}}